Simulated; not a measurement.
{"formula": "PdPt5Cu6", "space_group": "P2/m", "property": "relaxed structure and formation energy", "method": {"name": "r²SCAN", "program": "our DFT code", "known_error": "On alloys and other crystals with few anions or none in our tests, it missed measured formation enthalpies by 0.05 eV per atom and volumes by 1.5% on average. Its competing phases and elements may have used any of our builds. Put on one zero, their energies agreed within 0.13 meV per atom in nine of ten, but about one magnetic run in fifty ended in another state."}, "notes": ["A learned potential took the relaxation's first steps, and DFT finished it. No distortion of lower symmetry was looked for, except any that an order of spins or orbitals brings, so the crystal may be unstable against one.", "The values with spin–orbit coupling rest on a further run, with no atom moved. All the others leave it out. In our tests on six compounds, our DFT code and VASP differed by 0.01 eV per atom on average in the coupling's effect on the formation energy.", "The hull is built from a list of measured and predicted phases of these elements, in the same method. Most of those were relaxed by a learned potential and then loosely by DFT, which in a few left the potential's cell as it was.", "In our tests the cohesive energies of 22 transition metals missed by 0.4 eV per atom on average, and a compound carries its elements' errors in proportion.", "The states at the Fermi level are averaged over about 0.1 eV.", "A label such as Pt1 counts that element's sites, in the structure's order.", "The formation energy is relative to fcc Pd (ferromagnetic in r²SCAN, unlike the real metal; the moments lower that metal by about 10 meV per Pd atom), fcc Pt and fcc Cu.", "Our list of phases has no other structure of this formula, so none was compared."], "structure": {"cell": {"a": 4.491, "b": 5.502, "c": 6.551, "beta": 94.93}, "sites": [["Pd", "1a", 0, 0, 0], ["Pt", "1b", 0, 0.5, 0], ["Pt", "2m", 0.3388, 0, 0.6686], ["Pt", "2n", 0.3368, 0.5, 0.669], ["Cu", "2j", 0.5, 0.2503, 0], ["Cu", "4o", 0.1626, 0.2504, 0.3349]], "relaxed_in": "r²SCAN", "before_relaxation": {"source": "a calculated one from the Alexandria database", "space_group": "P2/m", "cell": {"a": 4.554, "b": 5.539, "c": 6.624, "beta": 94.2}, "sites": [["Pd", "1a", 0, 0, 0], ["Pt", "1b", 0, 0.5, 0], ["Pt", "2m", 0.338, 0, 0.6683], ["Pt", "2n", 0.3358, 0.5, 0.669], ["Cu", "2j", 0.5, 0.2503, 0], ["Cu", "4o", 0.1637, 0.2505, 0.3348]]}}, "values": {"formation_energy_eV_per_atom": -0.149, "energy_above_hull_meV_per_atom": 25, "cohesive_energy_eV_per_atom": 4.8, "band_gap_eV": 0.0, "states_at_fermi_level_per_eV_per_atom": 0.71, "unenhanced_sommerfeld_coefficient_mJ_per_K2_per_mol_of_atoms": 1.67, "density_g_per_cm3": 15.07, "volume_Å3_per_atom": 13.44, "magnetic_order": "none", "formation_energy_with_spin_orbit_eV_per_atom": -0.138, "band_gap_with_spin_orbit_eV": 0.0, "states_at_fermi_level_with_spin_orbit_per_eV_per_atom": 0.72, "dimensions_of_bonding": 3, "is_polar": false, "nearest_neighbours_Å": {"Pt–Cu": 2.62, "Pd–Cu": 2.63}, "neighbours": {"Pd": "8 Cu (4 at 2.63 and 4 at 2.64 Å) and 4 Pt (2 at 2.75 and 2 at 2.76 Å) [cuboctahedron]", "Pt1": "8 Cu (4 at 2.63 and 4 at 2.64 Å), 2 Pt at 2.75 Å and 2 Pd at 2.75 Å [cuboctahedron]", "Pt2": "8 Cu at 2.62 to 2.65 Å, 3 Pt (1 at 2.74 and 2 at 2.75 Å) and 1 Pd at 2.76 Å [cuboctahedron]", "Pt3": "8 Cu (2 at 2.62, 2 at 2.63 and 4 at 2.64 Å) and 4 Pt (3 at 2.75 and 1 at 2.76 Å) [cuboctahedron]", "Cu1": "6 Pt (4 at 2.62 and 2 at 2.63 Å), 2 Pd at 2.63 Å and 4 Cu (2 at 2.75 and 2 at 2.77 Å) [cuboctahedron]", "Cu2": "7 Pt (2 at 2.63, 4 at 2.64 and 1 at 2.65 Å), 1 Pd at 2.64 Å and 4 Cu at 2.71 to 2.77 Å [cuboctahedron]"}, "lowest_mixture_of_other_formulas": [{"formula": "PtCu", "space_group": "R-3m", "share_of_atoms": 0.833, "formation_energy_eV_per_atom": -0.184, "structure_is_from": "the Materials Project"}, {"formula": "PdCu", "space_group": "Pm-3m", "share_of_atoms": 0.167, "formation_energy_eV_per_atom": -0.124, "structure_is_from": "the Materials Project"}], "energy_above_that_mixture_meV_per_atom": 25}, "notes_on_the_results": {"notes": ["No lower state came from starting with parallel or opposed spins."]}, "run_times": {"relaxation_and_ground_state": ["The learned potential PET-MAD, first guess at the structure, which DFT may not use (12 atoms): 12 s on 4 vCPUs (AMD EPYC).", "Our DFT code, r²SCAN single point, 2 runs (12 atoms): 17 s (60 k-points, spin-polarised) and 34 s (192 k-points, light settings) on 4 vCPUs.", "Our DFT code, r²SCAN single point, 9 runs: from 10 s to 26 s (both of those: 12 atoms, 192 k-points, spin-polarised, light settings) on 16 vCPUs, summing to 2.2 min.", "Our DFT code, r²SCAN relaxation, 2 runs (12 atoms): 12 s (240 k-points, 6 steps) and 26 s (550 k-points, 4 steps) on 16 vCPUs (AMD EPYC).", "Our DFT code, r²SCAN single point with band energies (12 atoms, 288 k-points, bands at 393 k-points): 19 s on 16 vCPUs (AMD EPYC).", "Our DFT code, r²SCAN single point with density of states (12 atoms, 126 k-points, 1,008-point k-mesh for the density of states): 13 s on 16 vCPUs (AMD EPYC).", "Our DFT code, r²SCAN+SOC single point with density of states (12 atoms, 126 k-points, 1,008-point k-mesh for the density of states): 56 s on 16 vCPUs (AMD EPYC).", "Together these used 74 vCPU-minutes."]}}